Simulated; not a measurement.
{"formula": "BaCrN3", "space_group": "P2_1/m", "property": "plasma frequency and Fermi velocity", "method": {"name": "r²SCAN", "program": "The DFT code and BoltzTraP2 26.3.1", "known_error": "In our tests on 28 metals, its plasma frequencies missed the measured ones by 13% in the median and were mostly too high, most of all in the magnets Fe and FeSn, at 1.7 and 2.6 times the measured."}, "notes": ["BoltzTraP2 interpolated the bands from 1034 irreducible k-points. The sums over the Fermi surface are at 300 K, without spin–orbit coupling. The plasma frequency is Drude's, unscreened. All electrons are taken to have one mean free path λ, which isn't calculated. Correlations that make electrons heavier are left out.", "These are the figures of the magnetic order that is given, and can change much with that order.", "The remaining notes are on the crystal's structure and ground state.", "r²SCAN can give a metal moments that are too large, or that the real one lacks, and can choose the wrong order."], "caution": "Some of these results are doubtful; see the notes after them.", "values": {"plasma_frequency_eV": 1.23, "rms_fermi_velocity_1e5_m_per_s": 2.8, "resistivity_times_mean_free_path_1e-16_ohm_m2": 97.4, "lowest_plasma_frequency_eV": 0.81, "highest_plasma_frequency_eV": 1.61, "resistivity_times_mean_free_path_along_best_axis_1e-16_ohm_m2": 60.0, "resistivity_times_mean_free_path_along_worst_axis_1e-16_ohm_m2": 184, "spin_polarisation_of_current_percent": 100}, "structure": {"cell": {"a": 4.163, "b": 5.745, "c": 6.444, "beta": 103.3}, "sites": [["Ba", "2e", 0.3882, 0.25, 0.7278], ["Cr", "2e", 0.0819, 0.25, 0.1687], ["N", "2a", 0, 0, 0], ["N", "2e", 0.4941, 0.25, 0.3164], ["N", "2e", 0.8114, 0.25, 0.3687]], "relaxed_in": "r²SCAN", "starting_structure": "a calculated one from the Alexandria database"}, "ground_state": {"method": "r²SCAN", "program": "dft", "energy_above_hull_meV_per_atom": 50, "magnetic_order": "ferromagnetic"}, "notes_on_the_results": {"notes": ["The plasma frequency is 1.61 eV at 3° from the normal to the bc plane, 1.11 along b and 0.81 at 3° from c, with a root mean square of 1.23.", "The resistivity times λ is 60.0 × 10⁻¹⁶ Ω m² at 3° from the normal to the bc plane, 115 along b and 184 at 3° from c, with a harmonic mean of 97.4.", "The mean plasma frequency is 1.23 eV for the majority spin and 0.01 eV for the minority spin, which add in squares. In these sums the two spins have 0.11 and 0.00 states per eV and atom. With one relaxation time, the current's spin polarisation is 100%, in favour of the majority spin.", "In this method it has few carriers, whose number rests on a slight overlap of the bands, so these figures are only rough.", "The remaining notes are on the crystal's structure and ground state.", "The ground state's bands, in r²SCAN, touch or overlap only slightly, and that functional can close a real gap."]}, "run_times": {"this_property": ["r²SCAN single point with band energies, 5 runs (10 atoms, 576 k-points, spin-polarised): from 20 s (bands at 392 k-points) to 39 s (bands at 1,034 k-points) on 16 vCPUs (AMD EPYC), summing to 2.3 min.", "BoltzTraP2, band interpolation and Boltzmann transport, 3 runs (10 atoms, 6 bands): from 3 s (156 irreducible k-points) to 8 s (1,034 irreducible k-points) on 4 vCPUs (AMD EPYC), summing to 15 s.", "Together these used 38 vCPU-minutes."]}}